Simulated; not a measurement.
{"material": "amorphous Ta₀.₇Sc₀.₃O₂.₂ on 4H-SiC", "family": "amorphous insulators on GaN and silicon carbide", "design": {"channel": "4H-SiC", "host": "Ta", "guest": "Sc", "share": 0.3, "nitrogen": 0}, "what": "one cell of amorphous Ta₀.₇Sc₀.₃O₂.₂", "formula": "Sc9Ta21O66", "method": "Quenched from the melt with the learned potential PET-MAD, which also gave the vibrations, and relaxed with its cell in r²SCAN (our DFT code). The gap with vibrations is from one snapshot, so its difference from the gap at rest is noisy. A gap is at Γ. It passes over one filled level for every 20 anions, and up to as many empty ones that are spread over fewer than ten atoms. The optical permittivity is from r²SCAN in VASP.", "check_against_measurements": {"summary": "Barriers for holes were compared with 18 photoemission values from three groups, mostly of simple oxides on GaN. A change of insulator within one group's values was 0.63 eV off, against 1.03 eV for predicting no change, but among the metal oxides alone it was hardly better than predicting no change. Barriers for electrons failed the same check (1.6 eV off, no better than no change), and oxynitrides, the interface's own dipole and the other properties are unchecked.", "properties": {"barrier for holes": {"bar": "missed, with an error in a change of 0.63 eV, where 0.5 was allowed and predicting no change gives 1.03", "least_change_taken_as_resolved": "0.65 eV"}}, "failed": {"barrier for electrons": "an error in a change of 1.63 eV, against a bar of 0.50 and 1.60 for predicting no change"}}, "known_limit": "Against 12 measured cases on GaN and SiC, ten of this method's conduction edges were within about 0.8 eV, as often high as low. MgO's was about 3 eV too low, and that of an oxide of Al and Ti 1.5 eV too high. So a change in the barrier for electrons between insulators was no better than predicting none.", "caveats": ["By our own rule, a cell is partly crystallised if its cations' strongest Bragg peak is over half a perfect crystal's. Glassy ones have 0.15 to 0.4 of it, and some lie between.", "The hybrid's gaps of these glasses can miss those of real films by about 2 eV either way. Silica's is 9.9 eV against a measured 8.9 (Afanas'ev and Stesmans, 2000), and MgO's barriers on GaN are 2.3 eV for holes and 0.1 for electrons, against a measured 1.2 and 2.8 (Supardan and colleagues, 2019)."], "quench_ps": 14.1, "partly_crystallised": false, "density_g_cm3": 6.051, "optical_permittivity_zz": 3.883, "gap_ev": {"r2scan": 4.222, "hse06": 5.308, "dielectric_dependent_pbe0": 6.146, "dielectric_dependent_pbe0_with_vibrations": 5.873}, "cations": {"Sc": {"anions_around": 5.778, "median_bond_angstrom": 2.115}, "Ta": {"anions_around": 5.429, "median_bond_angstrom": 1.955}}, "largest_force_left_ev_angstrom": 0.049, "structure_from_learned_potential": {"lattice_angstrom": [[11.341, 0.0, 0.0], [0.0, 11.341, 0.0], [0.0, 0.0, 11.341]], "sites_fractional": [["O", 0.1073, 0.541, 0.4156], ["Sc", 0.962, 0.223, 0.2382], ["O", 0.5845, 0.3469, 0.3245], ["O", 0.4162, 0.4657, 0.6015], ["Ta", 0.754, 0.1475, 0.7113], ["O", 0.9924, 0.0427, 0.248], ["O", 0.6935, 0.7261, 0.4678], ["Ta", 0.2437, 0.3018, 0.2302], ["O", 0.5805, 0.1674, 0.6779], ["O", 0.6291, 0.7306, 0.1486], ["O", 0.9135, 0.7106, 0.3316], ["O", 0.6151, 0.3786, 0.534], ["O", 0.7193, 0.9153, 0.3218], ["O", 0.9991, 0.8726, 0.1011], ["Sc", 0.749, 0.9003, 0.5159], ["Ta", 0.1033, 0.0076, 0.1144], ["O", 0.4848, 0.6374, 0.917], ["O", 0.7825, 0.7952, 0.6643], ["Ta", 0.2434, 0.7794, 0.6796], ["O", 0.7418, 0.1773, 0.516], ["O", 0.0063, 0.4412, 0.6396], ["O", 0.582, 0.2522, 0.0137], ["Ta", 0.0623, 0.6935, 0.4201], ["Ta", 0.992, 0.231, 0.9239], ["Ta", 0.5024, 0.3207, 0.6625], ["O", 0.5778, 0.9144, 0.5412], ["O", 0.8353, 0.5877, 0.8264], ["O", 0.9194, 0.2172, 0.066], ["O", 0.4622, 0.8874, 0.2475], ["O", 0.8532, 0.6665, 0.0746], ["O", 0.1752, 0.2703, 0.527], ["O", 0.4238, 0.2663, 0.5094], ["Ta", 0.0223, 0.0559, 0.4715], ["Sc", 0.4784, 0.9945, 0.6636], ["O", 0.7819, 0.2522, 0.2688], ["Ta", 0.7172, 0.6852, 0.7511], ["O", 0.0923, 0.3465, 0.2868], ["O", 0.9658, 0.2082, 0.4279], ["Ta", 0.4435, 0.5626, 0.78], ["O", 0.555, 0.6674, 0.6898], ["O", 0.711, 0.7739, 0.8983], ["O", 0.3237, 0.1847, 0.3128], ["O", 0.1443, 0.7699, 0.5498], ["O", 0.1554, 0.2768, 0.9027], ["Ta", 0.8751, 0.452, 0.7301], ["O", 0.3411, 0.671, 0.1585], ["O", 0.5785, 0.0066, 0.0821], ["O", 0.1479, 0.177, 0.1483], ["Ta", 0.6174, 0.8863, 0.1943], ["Ta", 0.3156, 0.2937, 0.9218], ["Ta", 0.2876, 0.1641, 0.4828], ["O", 0.924, 0.9253, 0.4381], ["O", 0.3811, 0.1537, 0.9739], ["O", 0.3899, 0.833, 0.6388], ["O", 0.7858, 0.3157, 0.7027], ["Sc", 0.0289, 0.9814, 0.7933], ["Ta", 0.8054, 0.6072, 0.4614], ["O", 0.9375, 0.377, 0.8713], ["Sc", 0.6535, 0.3265, 0.1483], ["O", 0.8533, 0.4247, 0.4517], ["Ta", 0.7324, 0.3069, 0.4233], ["Sc", 0.8962, 0.8829, 0.2584], ["O", 0.7813, 0.9111, 0.1062], ["O", 0.5118, 0.5865, 0.4187], ["Ta", 0.5487, 0.0976, 0.9513], ["Sc", 0.045, 0.3807, 0.4735], ["O", 0.9379, 0.8564, 0.866], ["Sc", 0.5066, 0.7486, 0.5101], ["Ta", 0.4688, 0.4344, 0.4283], ["Ta", 0.3115, 0.798, 0.2553], ["O", 0.761, 0.5525, 0.6252], ["O", 0.3348, 0.0671, 0.6028], ["O", 0.4893, 0.9958, 0.8346], ["O", 0.7815, 0.4338, 0.0966], ["Ta", 0.846, 0.8096, 0.9912], ["O", 0.9393, 0.6618, 0.5395], ["O", 0.806, 0.0103, 0.6483], ["Ta", 0.7241, 0.5774, 0.1463], ["O", 0.6962, 0.1066, 0.8633], ["O", 0.7448, 0.5564, 0.3044], ["O", 0.1459, 0.78, 0.3019], ["O", 0.5576, 0.4319, 0.7757], ["Sc", 0.4163, 0.546, 0.0569], ["O", 0.0503, 0.0453, 0.6279], ["O", 0.2414, 0.9322, 0.1537], ["O", 0.2904, 0.6328, 0.7409], ["O", 0.3137, 0.3671, 0.0898], ["O", 0.0772, 0.0579, 0.9533], ["O", 0.1759, 0.8786, 0.7848], ["O", 0.3357, 0.4173, 0.3258], ["O", 0.5696, 0.4987, 0.124], ["O", 0.1756, 0.0427, 0.4168], ["O", 0.919, 0.1434, 0.8039], ["O", 0.3611, 0.7623, 0.406], ["O", 0.3757, 0.2728, 0.7658], ["O", 0.3573, 0.4604, 0.8992]]}, "structure_after_r2scan": {"lattice_angstrom": [[11.199, 0.156, -0.417], [0.156, 11.38, 0.033], [-0.417, 0.033, 11.346]], "sites_fractional": [["O", 0.0656, 0.5242, 0.3925], ["Sc", 0.9232, 0.2639, 0.2225], ["O", 0.5815, 0.3404, 0.3243], ["O", 0.4321, 0.478, 0.601], ["Ta", 0.7589, 0.1387, 0.73], ["O", 0.0032, 0.0783, 0.2536], ["O", 0.6848, 0.7477, 0.4622], ["Ta", 0.2462, 0.3081, 0.2209], ["O", 0.5811, 0.1573, 0.6875], ["O", 0.6438, 0.7192, 0.1475], ["O", 0.9278, 0.7709, 0.301], ["O", 0.6147, 0.3435, 0.5345], ["O", 0.7086, 0.9286, 0.3216], ["O", 0.9898, 0.9008, 0.1068], ["Sc", 0.7544, 0.9075, 0.5276], ["Ta", 0.1034, 0.0284, 0.1228], ["O", 0.5073, 0.6345, 0.908], ["O", 0.7939, 0.7789, 0.6661], ["Ta", 0.2352, 0.7819, 0.6562], ["O", 0.7494, 0.148, 0.5351], ["O", 0.99, 0.445, 0.6524], ["O", 0.5401, 0.2634, 0.0047], ["Ta", 0.0466, 0.6862, 0.3897], ["Ta", 0.0237, 0.2237, 0.929], ["Ta", 0.5082, 0.3153, 0.6688], ["O", 0.5824, 0.9208, 0.5559], ["O", 0.8224, 0.5754, 0.8452], ["O", 0.9459, 0.2011, 0.0641], ["O", 0.4634, 0.8697, 0.2353], ["O", 0.8681, 0.6529, 0.0727], ["O", 0.1413, 0.2607, 0.519], ["O", 0.4034, 0.2867, 0.5179], ["Ta", 0.0171, 0.0889, 0.4729], ["Sc", 0.4791, 0.9907, 0.6714], ["O", 0.7524, 0.2155, 0.2666], ["Ta", 0.7172, 0.6906, 0.7635], ["O", 0.0898, 0.3406, 0.2533], ["O", 0.9292, 0.2367, 0.4185], ["Ta", 0.4484, 0.5596, 0.7716], ["O", 0.5544, 0.6778, 0.6894], ["O", 0.7222, 0.7863, 0.9006], ["O", 0.3156, 0.1916, 0.3235], ["O", 0.1312, 0.7591, 0.522], ["O", 0.1787, 0.2812, 0.8966], ["Ta", 0.8662, 0.4435, 0.7484], ["O", 0.3495, 0.6703, 0.1348], ["O", 0.5719, 0.0197, 0.0961], ["O", 0.1861, 0.1801, 0.1183], ["Ta", 0.6184, 0.8789, 0.1898], ["Ta", 0.3437, 0.2904, 0.9304], ["Ta", 0.2754, 0.1717, 0.4869], ["O", 0.9107, 0.9674, 0.4427], ["O", 0.3759, 0.1282, 0.9462], ["O", 0.3778, 0.8447, 0.6211], ["O", 0.7796, 0.3079, 0.7143], ["Sc", 0.008, 0.9756, 0.7865], ["Ta", 0.7595, 0.597, 0.4757], ["O", 0.9499, 0.3713, 0.8854], ["Sc", 0.6369, 0.3217, 0.1512], ["O", 0.8175, 0.4169, 0.4551], ["Ta", 0.7338, 0.274, 0.4281], ["Sc", 0.8853, 0.9341, 0.2587], ["O", 0.7715, 0.9083, 0.1041], ["O", 0.5627, 0.5679, 0.4361], ["Ta", 0.5486, 0.0914, 0.9511], ["Sc", 0.0118, 0.3941, 0.4869], ["O", 0.9508, 0.8425, 0.8814], ["Sc", 0.5125, 0.756, 0.5138], ["Ta", 0.4769, 0.4301, 0.4316], ["Ta", 0.3129, 0.7814, 0.2445], ["O", 0.7483, 0.5455, 0.6387], ["O", 0.3399, 0.0859, 0.6128], ["O", 0.5165, 0.9736, 0.8427], ["O", 0.8019, 0.4053, 0.1451], ["Ta", 0.8639, 0.8077, 0.0065], ["O", 0.9108, 0.6497, 0.499], ["O", 0.8193, 0.9913, 0.6934], ["Ta", 0.7443, 0.5712, 0.1475], ["O", 0.7029, 0.1217, 0.8846], ["O", 0.7734, 0.5796, 0.3046], ["O", 0.161, 0.7218, 0.2805], ["O", 0.5695, 0.4293, 0.7769], ["Sc", 0.4307, 0.5511, 0.0407], ["O", 0.0358, 0.0686, 0.63], ["O", 0.2282, 0.9298, 0.18], ["O", 0.2944, 0.6409, 0.7267], ["O", 0.3307, 0.3705, 0.0884], ["O", 0.0864, 0.0488, 0.9498], ["O", 0.1579, 0.8758, 0.7546], ["O", 0.3415, 0.4272, 0.3212], ["O", 0.5899, 0.4939, 0.1149], ["O", 0.1717, 0.0426, 0.4337], ["O", 0.9285, 0.1499, 0.8094], ["O", 0.3744, 0.743, 0.3967], ["O", 0.3866, 0.2795, 0.7678], ["O", 0.368, 0.4649, 0.8892]]}, "run_times": ["r²SCAN and HSE06 on the channel's crystal in our DFT code (8 atoms): 8 s on 16 vCPUs (Intel Xeon).", "melt, quench and vibrations of the glass with PET-MAD, 6 runs (96 atoms): 1,505 to 1,688 s each on 4 vCPUs (AMD EPYC).", "r²SCAN relaxation of the glass in our DFT code, 6 runs (96 atoms): 323 to 549 s each on 16 vCPUs (Intel Xeon).", "levels of the glass in our DFT code, once with HSE06 and twice with dielectric-dependent PBE0, 6 runs (96 atoms): 288 to 812 s each on 16 vCPUs (Intel Xeon).", "melt and quench of the insulator on the channel with PET-MAD, 10 runs (276 atoms): 730 to 1,356 s each on 16 vCPUs (AMD EPYC, Intel Xeon).", "r²SCAN relaxation of the stack in our DFT code, 10 runs (372 atoms): 285 to 826 s each on 16 vCPUs (AMD EPYC, Intel Xeon)."]}